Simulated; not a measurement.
{"formula": "MnB4", "space_group": "Pnnm", "property": "the elastic constants, and the bulk, shear and Young's moduli", "method": {"name": "small strains, starting from the crystal as relaxed in r²SCAN", "program": "VASP 6.6.1", "run_in": "r²SCAN", "as_run": ["VASP strained the relaxed crystal, in r²SCAN."], "in_general": "The cell is strained slightly along each independent direction, its atoms are relaxed, and the elastic constants are read from the stresses, in the ground state's own method and magnetic order. The moduli are Hill's means for a dense polycrystal at 0 K. They say how a perfect crystal gives at first, and nothing of when it yields or breaks. Our DFT code, VASP or ABINIT gives the forces and stresses, and our own scripts fit the constants to them. Outside our DFT code they also relax the atoms, and they correct VASP's stress for its cutoff."}, "notes": ["VASP strained the relaxed crystal, in r²SCAN."], "structure": {"cell": {"a": 4.598, "b": 5.337, "c": 2.94}, "sites": [["Mn", "2a", 0, 0, 0], ["B", "4g", 0.1669, 0.369, 0], ["B", "4g", 0.2344, 0.6833, 0]], "relaxed_in": "r²SCAN", "starting_structure": "a calculated one from the Materials Project"}, "values": {"bulk_modulus_in_GPa": 278, "shear_modulus_in_GPa": 263, "Young's_modulus_in_GPa": 599}, "notes_on_the_results": {"notes": ["Elastic constants in GPa (atoms relaxed under strains of about 2%, x along a and y in the plane of a and b): C₁₁ = 554, C₁₂ = 82.3, C₁₃ = 105, C₂₂ = 933, C₂₃ = 83.1, C₃₃ = 533, C₄₄ = 255, C₅₅ = 257, C₆₆ = 242.", "A polycrystal, by Hill's mean: bulk modulus 278 GPa, shear modulus 263 GPa, Young's modulus 599 GPa, Poisson's ratio 0.14."]}, "run_times": {"this_calculation": ["The learned potential PET-OMat, finite-difference Hessian to precondition DFT's relaxation, 7 runs (20 atoms): 8 to 9 s each on 4 vCPUs (AMD EPYC), summing to 61 s.", "VASP, r²SCAN relaxation in a fixed cell for the elastic constants, 7 runs (20 atoms, 11×11×11 k-mesh, spin-polarised): from 26 min (2 steps) to 1.7 h (4 steps) on 32 vCPUs (AMD EPYC), summing to 8.8 h.", "Together these used 281 vCPU-hours."]}}